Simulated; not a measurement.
{"formula": "K2SbF5", "space_group": "Cmcm", "property": "surface energy and band edges", "of": {"face": "(0 0 1)", "termination": "2 F, with K2SbF at 1.42 Å beneath it as cut"}, "method": {"name": "r²SCAN on a slab, with HSE06 for the band edges that are marked so", "program": "dft", "known_error": "In our tests on ten faces, ionisation energies were on average 0.4 eV off in HSE06 and 0.8 in r²SCAN, and up to 1.1 and 1.7 too low (MgO), and seven faces' affinities 0.3 and 0.4 eV off on average, and up to 0.9 and 1.2; the surface energy is untested."}, "notes": ["The band edges are the crystal's own, and leave out the face's states in the gap.", "The cut breaks 24.2 K–F (2.59 to 3.28 Å) bonds per nm², for the two new faces together.", "The slab is bare and stoichiometric. A learned potential (PET-OMat) chose its cut and starting positions, from which r²SCAN relaxed it, with its middle held. A reconstruction may have been missed.", "The values leave out spin–orbit coupling.", "The remaining notes are on the crystal's structure and ground state.", "The gap of a halide in r²SCAN is typically 25 to 35% too narrow, by our tests."], "caution": "Some of these results are doubtful; see the notes after them.", "values": {"surface_energy_J_per_m2": null, "ionisation_energy_eV": 6.77, "electron_affinity_eV": 1.47, "ionisation_energy_hse06_eV": 7.35, "electron_affinity_hse06_eV": 1.28, "gap_at_face_eV": 4.97, "filled_surface_states_above_valence_top_eV": 0.32, "tensile_surface_stress_averaged_over_directions_N_per_m": 0.1, "outer_atoms_move_out_from_slab_middle_A": {"F": -0.34}}, "structure": {"cell": {"a": 6.225, "b": 13.275, "c": 6.55}, "sites": [["K", "4c", 0, 0.0612, 0.25], ["K", "4c", 0, 0.7441, 0.25], ["Sb", "4c", 0, 0.411, 0.25], ["F", "4c", 0, 0.2635, 0.25], ["F", "16h", 0.238, 0.381, 0.0337]], "relaxed_in": "r²SCAN", "starting_structure": "a measured one from the Crystallography Open Database", "slab": {"atoms": 48, "thickness_A": 19.7, "surface_cell": {"a": 6.22, "b": 7.33, "gamma": 115.1}}}, "ground_state": {"method": "r²SCAN", "program": "dft", "energy_above_hull_meV_per_atom": 0, "magnetic_order": "none"}, "notes_on_the_results": {"notes": ["Relaxed in a learned potential, the crystal would itself distort in this face's cell. That may have lowered the surface energy by up to 0.03 J/m², so it isn't given as a value. The slab's free planes may have distorted too, so its other values are less sure."]}, "run_times": {"this_property": ["The learned potential PET-OMat, first guess at the structure, which DFT may not use (16 atoms): 12 s on 4 vCPUs (AMD EPYC).", "The learned potential PET-OMat, screening and relaxations of candidate slabs, 4 runs (at most 128 atoms): from 94 s (1 face) to 9.6 min (13 faces) on 16 vCPUs (Intel Xeon), summing to 17 min.", "r²SCAN relaxation in a fixed cell, 8 runs (cell with vacuum): from 14 s (32 atoms, 9 k-points, 8 steps) to 1.7 min (128 atoms, 4 k-points, 9 steps) on 16 vCPUs (AMD EPYC), summing to 5.8 min.", "r²SCAN single point, 8 runs (cell with vacuum): from 14 s (32 atoms, 16 k-points) to 89 s (128 atoms, 6 k-points) on 16 vCPUs (AMD EPYC), summing to 4.5 min.", "r²SCAN single point, 5 runs: from 11 s (16 atoms, 4×4×4 k-mesh) to 24 s (16 atoms, 66 k-points) on 4 vCPUs (AMD EPYC), summing to 83 s.", "r²SCAN single point with band energies, 3 runs (cell with vacuum): from 19 s (48 atoms, 16 k-points, bands at 13 k-points) to 2.3 min (128 atoms, 6 k-points, bands at 12 k-points) on 16 vCPUs (AMD EPYC), summing to 3.5 min.", "r²SCAN single point with band energies, 2 runs (16 atoms, bands at 1 k-point): 7 s (3×3×3 k-mesh) and 8 s (36 k-points) on 4 vCPUs (AMD EPYC).", "HSE06 single point with band energies (16 atoms, 3×3×3 k-mesh, bands at 5 k-points): 17 s on 16 vCPUs (AMD EPYC).", "HSE06 single point, 2 runs (4 k-points, cell with vacuum): 29 s (32 atoms) and 59 s (48 atoms) on 16 vCPUs.", "Together these used 8.7 vCPU-hours.", "These runs were for 5 cuts of its faces together."]}}